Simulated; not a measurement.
{"material": "amorphous Si₆₄Ca₂₉La₇ oxide", "family": "silicate glasses and oxynitrides", "design": {"base": "Si", "second": "Ca", "second_percent": 29, "third": "La", "third_percent": 7, "fourth": null, "fourth_percent": 0, "nitrogen": 0}, "nominal_atomic_percent": {"Ca": 10.84, "La": 2.62, "O": 62.62, "Si": 23.93}, "method": "One cell of this glass, which learned potentials quenched from the melt and DFT then relaxed. One cell's values scatter about the glass's. Springs kept the hot anions from pairing. So fast a quench leaves more disorder than a real glass has, and the composition may really crystallise or unmix. VASP then calculated the cells in r²SCAN+rVV10 at one k-point, without spin. A cell counts as relaxed if no force is over 0.15 eV/Å. A learned potential proposes how the ions follow a strain or a field, and directions in which it slides are pinned. That can leave one cell's modulus a fifth too high. The moduli are Voigt's averages, an upper bound. Neighbours are counted within 1.32 times the cation's usual distance to its three nearest anions, and their means are over the cations. The mean bond length averages each kind of bond's median. The formation energy is from the elements' crystals and molecules, whose runs had their own cutoff and k-meshes, with no correction. The electrons' responses are plain r²SCAN's. The spectrum is of independent electrons on a finer mesh, with the empty bands raised by HSE06's shift. Tauc's line is fitted where α is 30,000 to 200,000 per cm, and no gap is given where it ends well below the cells' lowest transitions. The index is at 633 nm, from ε∞ in a finite field, with that spectrum's dispersion.", "check_against_measurements": {"summary": "Against measurements on dense films and bulk glasses of oxides and oxynitrides, this method's mean error, and its root-mean-square error in a change, were: density 1% low and 5% (45 cases); Young's modulus 18% low and 21% (29 cases); index 1% high and 3% (34 cases); dielectric constant κ 3% low and 37% (76 cases); Tauc gap 13% low and 23% (31 cases, and 1 with no value). Over amorphous materials of all sorts, they were 1% high and 2% for 50 bond lengths, and 1% high and 13% for 53 coordination numbers. No formation energy or thermal conductivity was compared.", "properties": {"density": {"bar": "met", "least_change_taken_as_resolved": "12%"}, "Young's modulus": {"bar": "missed, with an error in a change of 21% (23% among films), against a bar of 11% and 64% for predicting no change", "least_change_taken_as_resolved": "26%"}, "refractive index": {"bar": "missed, with an error in a change of 4.1% among films, against a bar of 3.5% and 19% for predicting no change", "least_change_taken_as_resolved": "7%"}, "dielectric constant κ": {"bar": "missed, with an error in a change of 37% (45% among films), against a bar of 15% and 90% for predicting no change", "least_change_taken_as_resolved": "57%"}, "Tauc gap": {"bar": "missed, with an error in a change of 23%, against a bar of 9% and 39% for predicting no change", "least_change_taken_as_resolved": "26%"}, "mean bond length": {"bar": "missed, with an error in a change of 2.7% among films, against a bar of 2% and 22% for predicting no change", "least_change_taken_as_resolved": "4%"}, "mean coordination number": {"bar": "missed, with an error in a change of 13% (15% among films), against a bar of 10% and 69% for predicting no change", "least_change_taken_as_resolved": "17%"}}}, "atoms_in_the_cell": {"Ca": 11, "La": 2, "O": 62, "Si": 24}, "density_g_per_cm3": 2.763, "youngs_modulus_gpa": 67.906, "mean_coordination": 4.73, "mean_bond_length_angstrom": 1.977, "formation_energy_ev_per_atom": -3.158, "bulk_modulus_gpa": 51.752, "shear_modulus_gpa": 26.499, "failures": [], "structure_from_the_learned_potential": {"cubic_cell_side_angstrom": 11.291, "positions_angstrom": {"Ca": [[0.842, 4.171, 9.746], [0.816, 11.233, 3.377], [3.67, 1.945, 4.177], [8.771, 10.515, 7.992], [1.416, 7.128, 7.511], [3.77, 5.958, 10.922], [4.118, 1.931, 0.155], [3.743, 7.601, 4.854], [10.855, 2.919, 1.561], [6.235, 9.778, 10.965], [0.695, 6.1, 3.929]], "La": [[0.671, 10.774, 10.854], [6.188, 1.906, 7.925]], "O": [[9.153, 8.047, 7.413], [4.45, 9.745, 5.81], [3.237, 2.729, 2.149], [2.15, 7.633, 0.622], [1.838, 3.241, 5.435], [6.363, 5.017, 5.938], [10.403, 4.644, 11.203], [9.148, 6.417, 9.591], [8.88, 2.168, 10.95], [3.926, 4.327, 6.714], [6.795, 0.633, 9.989], [5.45, 0.109, 4.057], [7.252, 8.421, 2.709], [7.617, 8.723, 9.378], [9.998, 0.201, 9.686], [4.626, 4.349, 4.131], [1.635, 0.473, 8.284], [4.055, 1.711, 8.857], [2.334, 5.872, 5.418], [6.323, 0.01, 6.757], [10.773, 10.486, 7.106], [11.034, 7.983, 10.915], [1.427, 4.74, 7.624], [4.709, 9.116, 3.008], [8.531, 1.423, 7.384], [11.217, 7.552, 2.163], [6.579, 2.42, 0.658], [2.846, 0.232, 10.576], [5.494, 7.818, 0.756], [7.882, 0.063, 0.971], [10.271, 2.823, 8.744], [8.773, 6.013, 5.806], [1.687, 6.356, 9.743], [2.138, 7.81, 3.359], [1.591, 8.967, 9.533], [1.169, 9.791, 1.695], [3.928, 10.4, 8.361], [9.174, 8.298, 4.658], [5.343, 6.711, 3.284], [3.058, 11.287, 3.228], [11.158, 7.113, 5.85], [3.612, 5.332, 1.93], [6.191, 4.613, 1.948], [0.13, 2.122, 3.718], [5.18, 4.214, 10.759], [10.522, 2.868, 6.14], [7.751, 4.736, 11.117], [5.03, 11.144, 1.318], [8.304, 3.941, 7.351], [10.454, 0.454, 1.687], [0.241, 2.004, 10.827], [9.47, 9.34, 1.092], [1.997, 9.825, 6.583], [1.034, 0.813, 5.71], [8.763, 10.48, 3.327], [2.448, 4.027, 0.035], [1.112, 4.454, 2.361], [7.228, 6.369, 7.94], [5.417, 2.49, 5.732], [3.536, 7.858, 7.228], [9.045, 6.719, 0.892], [6.955, 9.481, 5.081]], "Si": [[6.431, 4.056, 0.42], [7.538, 1.299, 11.246], [5.123, 4.045, 5.662], [5.812, 10.581, 5.442], [10.14, 7.88, 0.979], [7.692, 5.34, 6.783], [9.135, 5.568, 10.999], [2.493, 4.075, 1.646], [3.502, 9.437, 7.129], [8.24, 7.434, 8.685], [0.476, 2.309, 5.252], [0.939, 11.016, 6.98], [9.187, 10.792, 1.78], [5.712, 8.017, 2.31], [8.028, 9.159, 3.934], [9.431, 2.721, 7.338], [10.165, 1.763, 10.007], [9.62, 7.413, 5.955], [1.47, 8.257, 2.003], [4.969, 5.202, 2.796], [2.333, 4.559, 6.35], [4.508, 10.754, 2.773], [1.309, 7.716, 10.472], [3.133, 0.413, 9.005]]}}, "structure_relaxed_by_dft": {"cubic_cell_side_angstrom": 11.275, "positions_angstrom": {"Ca": [[0.852, 4.157, 9.731], [0.809, 11.195, 3.384], [3.655, 1.94, 4.175], [8.75, 10.505, 7.963], [1.418, 7.115, 7.499], [3.762, 5.939, 10.903], [4.116, 1.937, 0.157], [3.749, 7.601, 4.855], [10.842, 2.907, 1.559], [6.183, 9.76, 10.927], [0.698, 6.086, 3.928]], "La": [[0.668, 10.759, 10.857], [6.17, 1.897, 7.914]], "O": [[9.134, 8.041, 7.396], [4.442, 9.739, 5.805], [3.245, 2.727, 2.149], [2.155, 7.614, 0.616], [1.834, 3.253, 5.412], [6.358, 4.991, 5.929], [10.394, 4.634, 11.183], [9.138, 6.406, 9.559], [8.863, 2.158, 10.919], [3.916, 4.325, 6.705], [6.749, 0.648, 9.992], [5.456, 0.108, 4.05], [7.244, 8.425, 2.687], [7.597, 8.719, 9.371], [9.984, 0.189, 9.662], [4.615, 4.34, 4.122], [1.615, 0.478, 8.275], [4.031, 1.729, 8.834], [2.335, 5.883, 5.421], [6.326, 11.271, 6.759], [10.741, 10.478, 7.058], [11.026, 7.965, 10.896], [1.406, 4.726, 7.61], [4.699, 9.103, 3.01], [8.514, 1.43, 7.387], [11.211, 7.524, 2.155], [6.59, 2.418, 0.705], [2.834, 0.246, 10.571], [5.469, 7.801, 0.748], [7.872, 0.053, 0.971], [10.272, 2.816, 8.729], [8.76, 6.009, 5.792], [1.697, 6.341, 9.718], [2.152, 7.775, 3.353], [1.596, 8.962, 9.51], [1.176, 9.769, 1.706], [3.917, 10.399, 8.359], [9.169, 8.277, 4.632], [5.342, 6.708, 3.287], [3.053, 11.268, 3.247], [11.153, 7.11, 5.844], [3.606, 5.329, 1.925], [6.194, 4.623, 1.95], [0.132, 2.105, 3.705], [5.166, 4.183, 10.759], [10.503, 2.865, 6.124], [7.735, 4.725, 11.08], [5.016, 11.131, 1.312], [8.303, 3.954, 7.354], [10.451, 0.453, 1.678], [0.247, 1.988, 10.815], [9.475, 9.326, 1.098], [1.996, 9.817, 6.575], [1.055, 0.825, 5.707], [8.753, 10.477, 3.33], [2.441, 4.023, 0.037], [1.109, 4.445, 2.37], [7.199, 6.377, 7.921], [5.388, 2.471, 5.726], [3.542, 7.848, 7.237], [9.023, 6.711, 0.876], [6.945, 9.448, 5.078]], "Si": [[6.428, 4.047, 0.43], [7.52, 1.296, 11.245], [5.109, 4.032, 5.652], [5.812, 10.562, 5.437], [10.131, 7.861, 0.975], [7.679, 5.341, 6.773], [9.122, 5.556, 10.97], [2.49, 4.07, 1.65], [3.5, 9.428, 7.128], [8.222, 7.432, 8.67], [0.479, 2.311, 5.238], [0.93, 11.004, 6.964], [9.18, 10.777, 1.78], [5.702, 8.01, 2.304], [8.019, 9.147, 3.923], [9.419, 2.728, 7.331], [10.155, 1.752, 9.987], [9.61, 7.407, 5.94], [1.481, 8.232, 2.0], [4.962, 5.201, 2.795], [2.326, 4.559, 6.341], [4.502, 10.74, 2.773], [1.317, 7.702, 10.447], [3.113, 0.426, 8.997]]}}, "run_times": ["melt and quench on the learned potential PET-MAD-S 1.6 (with VASP's single points, to correct its pressure), 6 runs (99 atoms): 6,097 to 6,784 s each on 4 vCPUs (AMD EPYC).", "r²SCAN+rVV10 relaxation in VASP, 6 runs (99 atoms): 211 to 1,096 s each on 16 vCPUs (AMD EPYC, Intel Xeon).", "r²SCAN response to a field in VASP, 4 runs (99 atoms): 1,266 to 3,197 s each on 16 vCPUs (AMD EPYC).", "r²SCAN+rVV10 force constants in VASP, 4 runs (99 atoms): 456 to 701 s each on 16 vCPUs (AMD EPYC, Intel Xeon).", "r²SCAN+rVV10 elastic constants in VASP, 6 runs (99 atoms): 548 to 1,695 s each on 16 vCPUs (AMD EPYC).", "HSE06 levels in VASP, 4 runs (99 atoms): 123 to 275 s each on 16 vCPUs (AMD EPYC).", "r²SCAN optical spectrum in VASP, 4 runs (99 atoms): 354 to 591 s each on 16 vCPUs (AMD EPYC)."]}